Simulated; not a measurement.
{"formula": "Pu3ICl7", "space_group": "P3m1", "property": "electric field gradients and quadrupole couplings", "method": {"name": "r²SCAN+rVV10", "program": "dft", "known_error": "These runs use the DFT code's usual PAW data, as the ground state did."}, "notes": ["The gradients are for atoms at rest. Vzz is the tensor's principal value of largest size. A coupling is the size of eQVzz/h, for the isotope's tabulated quadrupole moment Q (Stone, IAEA, INDC(NDS)-0833, 2021). A site's number counts its element's sites in the structure's order.", "Spin–orbit coupling is left out, which can move the gradients at and beside Pu and I. In our tests it moved some heavy elements' by next to nothing, and Bi's in Bi₂Se₃ by over half.", "The remaining notes are on the crystal's structure and ground state.", "A partly filled 5f shell has several states in r²SCAN, and a calculation can end in one that is up to 0.1 eV per atom above the lowest, with another gap and another ranking of the magnetic orders. In our tests, r²SCAN's volumes for metals with moments on plutonium ran from 6% too small to 10% too large. In our tests, r²SCAN put plutonium's dihalides, Pu₂Cl₅ and Pu₂Br₅ 50 to 150 meV per atom below mixtures of the metal and the trihalide. That is doubtful, since a study of the phase diagram of Pu and PuCl₃ found no lower chloride (Los Alamos report LADC-5728).", "The ground state's moments on plutonium are the spins alone, without the orbital moments that spin–orbit coupling brings. The real moments on plutonium, and their order, may be quite different, and in many such metals they vanish.", "Without a U, r²SCAN+rVV10 can turn an insulating oxide or halide with moments into a metal.", "r²SCAN+rVV10 can give a metal moments that are too large, or that the real one lacks, and can choose the wrong order."], "caution": "Some of these results are doubtful; see the notes after them.", "structure": {"cell": {"a": 8.501, "c": 6.203}, "sites": [["Pu", "3d", 0.1697, 0.8303, 0], ["I", "1a", 0, 0, 0.3151], ["Cl", "1b", "1/3", "2/3", 0.7573], ["Cl", "3d", 0.4837, 0.5163, 0.2364], ["Cl", "3d", 0.8423, 0.1577, 0.7886]], "relaxed_in": "r²SCAN+rVV10", "starting_structure": "a calculated one from the Alexandria database"}, "values": {"sites": {"Pu": {"Vzz_1e21_V_per_m2": null}, "I": {"Vzz_1e21_V_per_m2": -0.76, "asymmetry": 0.54, "isotope": "127I", "quadrupole_coupling_size_MHz": 12.6, "highest_NQR_line_MHz": 3.59}, "Cl1": {"Vzz_1e21_V_per_m2": -1.63, "asymmetry": 0.18, "Vzz_axis": "along c", "isotope": "35Cl", "quadrupole_coupling_size_MHz": 3.23, "highest_NQR_line_MHz": 1.62}, "Cl2": {"Vzz_1e21_V_per_m2": -4.64, "asymmetry": 0.29, "isotope": "35Cl", "quadrupole_coupling_size_MHz": 9.16, "highest_NQR_line_MHz": 4.65}, "Cl3": {"Vzz_1e21_V_per_m2": -4.36, "asymmetry": 0.56, "isotope": "35Cl", "quadrupole_coupling_size_MHz": 8.62, "highest_NQR_line_MHz": 4.53}}}, "ground_state": {"method": "r²SCAN+rVV10", "program": "dft", "energy_above_hull_meV_per_atom": 127, "magnetic_order": "ferromagnetic", "kind_of_order_is_decided_in_this_method": false}, "notes_on_the_results": {"notes": ["In 10²¹ V/m², Vzz comes out as +26.7 (asymmetry 0.66) at Pu. That isn't given as a value, since the f shell may be partly filled, and this calculation can't be relied on for which of its orbitals are filled.", "At I, a coarser mesh of k-points may change the gradient by up to a quarter, or by 0.04 × 10²¹ V/m² where it is small.", "The gradients are those of the magnetic state, whose order, uneven filling of the orbitals or slight distortion can give a site a gradient or an asymmetry that the structure's symmetry forbids. Where it makes a site's atoms differ, the largest is given. Vzz runs from −4.64 to −3.76 at Cl2, from −4.36 to −3.45 at Cl3 and from +20.7 to +26.7 at Pu. An NQR line leaves out the hyperfine field of that order, which would split it.", "The remaining notes are on the crystal's structure and ground state.", "The magnetic order is undecided, since an order that lay near or below parallel spins in rougher runs has no final run on this structure.", "A distortion to a lower symmetry strains the crystal by up to 2.0% and shifts atoms by up to 0.05 Å, which is averaged out in the structure that is given.", "The ground state's Fermi level lies about 0.1 eV above a gap of about 0.5 eV, with 1 electron between them for every 11 atoms. DFT can miss strong correlation in the 5f bands of plutonium, so the real states at the Fermi level may be quite different."]}, "run_times": {"this_property": ["r²SCAN+rVV10 single point with electric field gradients (22 atoms, 240 k-points, spin-polarised): 15 min on 16 vCPUs (Intel Xeon).", "r²SCAN+rVV10 single point with electric field gradients on a coarser k-mesh as a check (22 atoms, 120 k-points, spin-polarised): 7.3 min on 16 vCPUs (Intel Xeon).", "Together these used 5.9 vCPU-hours."]}}